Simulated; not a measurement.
{"formula": "CaYCu4", "space_group": "Imm2", "property": "plasma frequency and Fermi velocity", "method": {"name": "r²SCAN", "program": "The DFT code and BoltzTraP2 26.3.1", "known_error": "In our tests on 28 metals, its plasma frequencies missed the measured ones by 13% in the median and were mostly too high, most of all in the magnets Fe and FeSn, at 1.7 and 2.6 times the measured."}, "notes": ["BoltzTraP2 interpolated the bands from 832 irreducible k-points. The sums over the Fermi surface are at 300 K, without spin–orbit coupling. The plasma frequency is Drude's, unscreened. All electrons are taken to have one mean free path λ, which isn't calculated. Correlations that make electrons heavier are left out."], "structure": {"cell": {"a": 4.255, "b": 6.962, "c": 7.258}, "sites": [["Ca", "2a", 0, 0, 0], ["Y", "2b", 0, 0.5, 0.0931], ["Cu", "4d", 0, 0.1871, 0.3851], ["Cu", "4d", 0, 0.3052, 0.7124]], "relaxed_in": "r²SCAN", "starting_structure": "a calculated one, made by putting other elements into a structure from the Materials Project or the Crystallography Open Database and relaxing it with the learned potential PET-OMat"}, "values": {"plasma_frequency_eV": 4.37, "rms_fermi_velocity_1e5_m_per_s": 4.97, "resistivity_times_mean_free_path_1e-16_ohm_m2": 13.8, "lowest_plasma_frequency_eV": 3.83, "highest_plasma_frequency_eV": 5.23, "resistivity_times_mean_free_path_along_best_axis_1e-16_ohm_m2": 10.5, "resistivity_times_mean_free_path_along_worst_axis_1e-16_ohm_m2": 16.9}, "ground_state": {"method": "r²SCAN", "program": "dft", "energy_above_hull_meV_per_atom": 22, "magnetic_order": "none"}, "notes_on_the_results": {"notes": ["The plasma frequency is 5.23 eV along a, 3.89 along c and 3.83 along b, with a root mean square of 4.37. On their own k-mesh, these sums have 0.53 states per eV and atom at the Fermi level.", "The resistivity times λ is 10.5 × 10⁻¹⁶ Ω m² along a, 15.9 along b and 16.9 along c, with a harmonic mean of 13.8."]}, "run_times": {"this_property": ["r²SCAN single point with band energies (6 atoms, 500 k-points, bands at 136 k-points): 29 s on 4 vCPUs (AMD EPYC).", "r²SCAN single point with band energies, 4 runs (6 atoms, 500 k-points): from 13 s (bands at 320 k-points) to 19 s (bands at 832 k-points) on 16 vCPUs (AMD EPYC), summing to 64 s.", "BoltzTraP2, band interpolation and Boltzmann transport, 3 runs (6 atoms, 4 bands): from 5 s (136 irreducible k-points) to 6 s (832 irreducible k-points) on 4 vCPUs (Intel Xeon), summing to 17 s.", "Together these used 20 vCPU-minutes."]}}